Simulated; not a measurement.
{"formula": "LaSiBO5", "space_group": "P3_1", "property": "point defect", "of": {"defect": "F on O's site", "site": ["O", "3a", 0.5458, 0.3987, 0.6716]}, "method": {"name": "r²SCAN supercell at one k-point, searched from several starting structures in PBEsol, corrected for its size, and set against HSE06's band edges", "program": "VASP 6.6.1, with our DFT code for the band edges and the permittivity, and pydefect 0.10.1 for the correction"}, "notes": ["A charge more negative than −1 would be unusual for this defect, and isn't counted. Its last electrons may be trapped on the host's atoms beside it. Whether a charge more negative than −1 is stable isn't known, since that turns on an energy that this method can't give.", "The remaining notes are on the crystal's structure and ground state.", "The gap in r²SCAN is typically 20 to 30% too narrow, by our tests."], "caution": "Some of these results are doubtful; see the notes after them.", "values": {"host_band_gap_eV": 7.18, "stable_charges": [1, -1], "further_charges_may_be_stable": true, "transition_levels": [{"charges": "+1/-1", "above_valence_band_eV": 4.93, "below_conduction_band_eV": 2.24}], "formation_energy_with_fermi_level_at_valence_band_top_eV": {"+1": -2.91, "0": 2.43, "-1": 6.95}, "formation_energy_with_fermi_level_in_mid_gap_eV": 0.67, "growth_for_these_energies": {"favours_the_defect": "most", "chemical_potentials_from_elements_at_0_K_eV": {"F": -4.82, "O": -4.4}, "in_equilibrium_with": ["solid SiO₂ from the Materials Project", "solid B₆O from the Materials Project", "solid LaF₃ from the Materials Project", "solid LaSiO₃F from the Materials Project"]}, "capture_of_a_carrier": {"charge_before": -1, "captures": "hole", "zero_phonon_line_eV": 4.52, "relaxation_energy_eV": 1.77, "mean_phonon_energy_meV": 62, "huang_rhys_factor": 28.4, "classical_barrier_to_nonradiative_capture_eV": 1.07, "emission_peak_if_radiative_eV": 2.75, "emission_width_at_300_K_eV": 0.86}}, "structure": {"cell": {"a": 6.89, "c": 6.738}, "sites": [["La", "3a", -0.0008, 0.4093, 0], ["Si", "3a", -0.002, 0.4135, 0.5016], ["B", "3a", 0.1011, 0.1133, 0.3123], ["O", "3a", -0.0513, 0.9476, 0.4518], ["O", "3a", 0.1348, 0.6068, 0.6611], ["O", "3a", 0.1532, 0.3465, 0.361], ["O", "3a", 0.3324, 0.1414, 0.3137], ["O", "3a", 0.5458, 0.3987, 0.6716]], "relaxed_in": "r²SCAN", "starting_structure": "a measured one from the Crystallography Open Database"}, "ground_state": {"method": "r²SCAN", "program": "our DFT code", "energy_above_hull_meV_per_atom": 0, "magnetic_order": "none"}, "notes_on_the_results": {"notes": ["Charges from +1 to −3 were calculated, in a supercell of 72 atoms whose images lie 9.6 Å apart. There, at one mean-value k-point, away from Γ, VASP relaxed 20 defect structures with PBEsol, and then, with r²SCAN, the best at each charge that the defect held. A relaxation stops, often at its first step in the second functional, once it is predicted to gain under 4 meV more in the first or 8 meV in the second, and that gain is counted. One that runs out of steps may have up to 50 meV left. The size correction (after Kumagai and Oba) uses a static permittivity of 10.4 to 11.8 by axis. Of three sites it is on the one that is lowest at a charge of +1, by 0.41 and 0.52 eV in PBEsol. Its other charges were started only there, and on another site its levels may differ. Of the five sites that O has, only three were calculated.", "Aligned by the mean electrostatic potential, HSE06's valence-band top lies 0.86 eV below r²SCAN's, and its conduction-band bottom 1.05 eV above r²SCAN's, whose gap is 5.28 eV with the supercell's settings. Unless it is said below, a deep level stays put while those edges move, so its depth changes by that edge's shift.", "The level (+1/−1) takes more than one electron at once (negative U), and there the charge 0 lies 0.41 eV higher.", "At a charge of +1, it has 1 Si at 1.65 Å and 1 La at 2.57 Å, where O had 1 Si at 1.60 Å and 1 La at 2.41 Å. At a charge of −1, it has 1 Si at 2.11 Å, 2 La at 2.45 to 2.54 Å and 3 O at 2.53 to 2.58 Å, where O had 1 Si at 1.60 Å, 2 La at 2.41 to 2.57 Å and 1 O at 2.53 Å, and lies 1.1 Å off the site. At a charge of −3, it has 1 Si at 2.04 Å and 2 La at 2.44 to 2.60 Å, where O had 1 Si at 1.60 Å and 2 La at 2.41 to 2.57 Å, and lies 1.1 Å off the site, and one O atom has moved 0.8 Å away from the defect's site.", "At a charge of −1 the defect can capture a hole from the valence-band top, which frees 4.52 eV. The atoms then move, by 3.8 amu^½ Å in mass-weighted distance, and give 1.77 eV to phonons, so the emission peaks at 2.75 eV. Of that relaxation, 0.43 eV is the correction for the cell's size, mostly for the ions' polarisation beyond it. The motion and its forces are only those within the cell. By the forces that set off that motion, the phonons' mean energy is 62 meV, and so the Huang–Rhys factor is 28. That makes the band 0.78 eV wide at half its height in the cold, and 0.86 eV at 300 K. The two states' parabolas cross 1.1 eV up, which is the classical barrier to capture without light. Any error in HSE06's gap passes into these energies. This capture is at the level (0/−1), 4.52 eV above the valence-band top and 2.65 eV below the conduction-band bottom. That isn't among the levels above, since the state at a charge of 0 misses being stable by 0.41 eV where it comes nearest. In that state, with one unpaired electron and 41% of the atoms' spin on one Si, it has 1 Si at 1.83 Å and 2 La at 2.58 Å, where O had 1 Si at 1.60 Å and 2 La at 2.41 to 2.57 Å, and lies 0.7 Å off the site. Stiff modes rule the phonons' mean energy, so the Huang–Rhys factor is a lower bound. The hole is taken from its band's edge, though by this method it first traps itself in this crystal, by 0.99 eV, which would lower the zero-phonon line by as much. In our tests in GaN, this method's emission peaks were 0.15 to 0.9 eV too low.", "Much of the conduction-band bottom lies on La, whose 4f levels r²SCAN misplaces, so the defect's levels are less sure than usual.", "These numbers aren't settled, and are only for information. With the Fermi level at the valence-band top, the formation energy came out at 13.31 eV at a charge of −2 and 19.24 eV at −3. Counted from the valence-band top, the runs put the level (−1/−3) at 6.14 eV.", "F₂ and O₂ are taken as no richer than at 1000 K and 1 bar, and all else is at 0 K. With the Fermi level less than 2.91 eV above the valence-band top, or less than 0.22 eV below the conduction-band bottom, its energy is below zero, so it would form until it had pushed the Fermi level back.", "Only the nearest neighbours are listed, so longer bonds may be left out. HSE06 often makes so wide a gap too narrow, by a few tenths of an eV or, in the widest, by over 2 eV, so levels may lie further from one edge or both than is given, and one just inside the true gap may be missed. The edges' error also passes into the formation energies of charged states, and of those with a shallow or localised carrier.", "The remaining notes are on the crystal's structure and ground state.", "The crystal's relaxation moved far from the starting structure."], "on_the_method": {"known_error": "Twenty donors' levels were 0.15 eV from measured ones on average, but the seven deeper than 0.1 eV were 0.4 off and the worst 1.4; formation energies were 0.5 eV off for Schottky and Frenkel pairs, nearly all in halides, and a like calculation of neutral oxygen vacancies was 0.8 eV off."}}, "run_times": {"this_property": ["Our DFT code, r²SCAN single point (24 atoms, 4×4×4 k-mesh): 14 s on 4 vCPUs (AMD EPYC).", "Our DFT code, HSE06 single point with band energies (24 atoms, 18 k-points, bands at 6 k-points): 1.7 min on 16 vCPUs (AMD EPYC).", "Our DFT code, r²SCAN single point with band energies (24 atoms, 81 k-points, bands at 4 k-points): 20 s on 4 vCPUs (AMD EPYC).", "Our DFT code, r²SCAN DFPT Γ-point phonons, permittivity and Born charges with their ground state (24 atoms, 4×4×4 k-mesh, further k-points of its own for the field's response): 64 s on 16 vCPUs (AMD EPYC).", "pydefect, finite-size charge corrections, 22 runs: 2 to 3 s each on 4 vCPUs, summing to 46 s.", "Its runs, timed or not, include those on the perfect crystal, and any on an element, but not those behind its hull of competing phases."]}}